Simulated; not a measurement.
{"formula": "LaPd6In6", "space_group": "Immm", "property": "optical response and colour of a metal", "method": {"name": "r²SCAN", "program": "dft", "known_error": "In our tests on 21 metals, its reflectance near 633 nm missed the measured one by 4 percentage points in the median, but by 19 to 28 in copper, TiN and AuAl₂, and in an earlier test by 38 in VN."}, "notes": ["The spectrum is that of independent particles, without local fields or spin–orbit coupling. The free electrons' damping isn't calculated, but taken as 0.1 eV. The transitions between bands are smeared by 0.1 eV, and their lifetimes, which would smooth peaks and dips, are left out.", "A reflectance is a flat surface's at normal incidence, and the colour is that of its mirror reflection in daylight. They and ε are means over polarisations. The film is free-standing and has that mean ε, and the sunlight is AM1.5G. The sphere is far smaller than the wavelength, and a value for a range is a mean over photon energy.", "r²SCAN misplaces the f levels of La, so the transitions from or to them are unreliable.", "The lowest plasmon is taken as the first energy at which ε₁ rises through zero with an ε₂ under 2, or under 5 if that zero is sharp. The strongest peak of energy loss can lie far higher. Over 8 eV ε₁ often grazes zero, so the plasmon can be many eV wide, and another zero could have counted. Its energy hasn't been tested against measurement."], "structure": {"cell": {"a": 5.614, "b": 9.189, "c": 9.773}, "sites": [["La", "2a", 0, 0, 0], ["Pd", "4h", 0, 0.2627, 0.5], ["Pd", "8k", 0.25, 0.25, 0.25], ["In", "4g", 0, 0.3411, 0], ["In", "4i", 0, 0, 0.344], ["In", "4j", 0.5, 0, 0.1832]], "relaxed_in": "r²SCAN", "starting_structure": "a calculated one from the Alexandria database"}, "values": {"unscreened_plasma_energy_of_free_electrons_eV": 3.42, "least_unscreened_plasma_energy_over_polarisations_eV": 2.75, "polarisation_of_plasmon_and_onset": "along b", "lowest_plasmon_eV": 11.99, "interband_onset_eV": null, "reflectance_percent": {"450 nm": 52, "550 nm": 60, "633 nm": 60, "650 nm": 59}, "permittivity_at_633_nm": {"ε1": -3.7, "ε2": 19}, "interband_ε2": {"0.5 eV": 116, "0.75 eV": 51, "1 eV": 32, "1.25 eV": 25, "1.5 eV": 21, "2 eV": 19, "3 eV": 9.6, "5 eV": 6.2}, "plasmonic_quality_−ε1/ε2_at_633_nm": 0.2, "colour_CIELAB": {"L*": 81, "a*": -2, "b*": 7, "C*": 7}, "sunlight_absorbed_by_an_opaque_piece_percent": 37, "daylight_through_a_10_nm_film_percent": 26, "width_of_hyperbolic_range_eV": 0.0, "absorption_of_a_small_sphere_in_water_um2_per_um3": {"400 to 700 nm": 20, "700 to 1350 nm": 4.8}, "mean_interband_ε2_from_800_to_2500_nm": 42}, "ground_state": {"method": "r²SCAN", "program": "dft", "energy_above_hull_meV_per_atom": 54, "magnetic_order": "none"}, "notes_on_the_results": {"notes": ["The free electrons' plasma energy is 3.42 eV (2.9 along a, 4.3 along b and 2.8 along c). The plasmon is given for light polarised along b, where the crystal conducts best. With the transitions between bands, the lowest plasmon lies at 11.99 eV, where that polarisation's ε₁ rises through zero and ε₂, with the free electrons' part, is 1.1.", "For light polarised along b, the ε₂ of the transitions between bands is already over 1 at 0.3 eV, the lowest energy that is looked at, so no onset is given. A clear window, in which it stays under 1 just above the plasmon, is looked for only where the plasmon lies under 5 eV.", "At 633 nm, by axis, ε is −1.2 + 21i along a, −13 + 13i along b and 2.7 + 22i along c. Depending on the polarisation, it reflects 55% along a, 71% along b and 54% along c, a contrast of 17 points.", "The absorption of a small sphere of it in water has no strong, clear peak between 0.5 and 5 eV, but rises to 80 μm² per μm³ by 5 eV. The sphere's plasmon needs ε₁ near −3.5 and a small ε₂.", "From 1.68 eV to 2.05 eV, ε₁ is negative for one polarisation and positive for another. But to count as hyperbolic it has to be larger in size than ε₂ in both, and no such range is 0.05 eV wide. Within that stretch it comes nearest at 1.88 eV, where ε is −1.4 + 21i along a, −13 + 14i along b and 3.7 + 20i along c."]}, "run_times": {"this_property": ["r²SCAN single point with independent-particle optics (13 atoms, 256 k-points, 128-point k-mesh for the optics, 215 bands, k·p interpolation between the k-points): 4.9 min on 4 vCPUs (Intel Xeon)."]}}